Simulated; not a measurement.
{"formula": "Cs3As2Cl9", "space_group": "P-3m1", "property": "refractive index and optical absorption", "method": {"name": "r²SCAN+rVV10 by independent particles, moved to HSE06's gap, without excitons, local fields, phonons or spin–orbit coupling", "program": "dft", "known_error": "In our tests on 54 crystals with direct gaps over 1.2 eV, it missed the refractive index measured below the gap by 3% on average, while Abbe numbers were about a quarter too high, and absorption near the edge was often only half the measured."}, "notes": ["The onsets share the error of HSE06's gap. In our tests on 150 semiconductors to which it gave 1 to 4 eV, HSE06 missed the measured gap by 0.3 eV on average, and was up to about 1 eV too narrow in ionic ones.", "The remaining notes are on the crystal's structure and ground state.", "The gap of a halide in r²SCAN+rVV10 is typically 25 to 35% too narrow, by our tests."], "values": {"refractive_index_at_long_wavelengths": 2.03, "electronic_permittivity": 4.11, "refractive_index_at_589_nm": 2.14, "birefringence_at_long_wavelengths": 0.0, "birefringence_at_589_nm": 0.002, "abbe_number": 11, "onset_of_direct_absorption_at_1_per_μm_eV": 3.24, "onset_above_band_gap_eV": 0.04, "onset_of_direct_absorption_at_10_per_μm_eV": 3.51, "direct_absorption_at_589_nm_per_μm": 0, "efficiency_of_an_ideal_solar_cell_0.5_μm_thick_by_direct_absorption_percent": 2.5}, "structure": {"cell": {"a": 7.312, "c": 8.916}, "sites": [["Cs", "1a", 0, 0, 0], ["Cs", "2d", "1/3", "2/3", 0.3238], ["As", "2d", "1/3", "2/3", 0.8123], ["Cl", "3e", 0.5, 0, 0], ["Cl", "6i", 0.1782, 0.8218, 0.6696]], "relaxed_in": "r²SCAN+rVV10", "starting_structure": "a calculated one, made by putting other elements into a structure from the Materials Project or the Crystallography Open Database and relaxing it with the learned potential PET-OMat"}, "ground_state": {"method": "r²SCAN+rVV10", "program": "dft", "energy_above_hull_meV_per_atom": 0, "magnetic_order": "none"}, "notes_on_the_results": {"notes": ["Every transition is moved up by 0.56 eV, which makes the least direct gap 3.20 eV, as in HSE06. That is also its band gap.", "The transition across r²SCAN+rVV10's least direct gap, at Γ, is allowed: its Kane energy 2|p|²/m is 2.09 eV, as a mean over polarisations (0.00 across c and 6.3 along c).", "Some polarisation reaches 1 per μm at 3.20 eV, and at 3.45 eV all of them do, a spread of 0.25 eV. By axis, it is first reached at 3.45 eV across c and 3.20 eV along c.", "Up to 10 eV, the mean ε₂, smoothed by 0.1 eV, has peaks of 5.3 at 4.0 eV, 3.5 at 5.0 eV, 4.6 at 6.0 eV and 4.5 at 9.4 eV."]}, "run_times": {"this_property": ["HSE06 single point with band energies (14 atoms, 36 k-points, bands at 3 k-points): 27 s on 16 vCPUs (Intel Xeon).", "r²SCAN+rVV10 single point with independent-particle optics (14 atoms, 4×4×4 k-mesh, 133 bands, k·p interpolation between the k-points): 2.1 min on 4 vCPUs (Intel Xeon).", "r²SCAN+rVV10 single point with independent-particle optics (14 atoms, 4×4×4 k-mesh, 1 k-point for the optics, 31 empty bands): 51 s on 4 vCPUs (Intel Xeon).", "Together these used 19 vCPU-minutes."]}}